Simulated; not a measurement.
{"step": "Ti(CH3)2(Cp)* → Ti(CH3)(Cp)* + CH3*", "abbreviations": {"Cp": "cyclopentadienyl, C5H5"}, "face": "TiN(100)", "about": "Part of a network of reactions for the thermal atomic layer deposition of TiN on itself. The slab was cut from the crystal at rev-vdW-DF2's lattice (a = 4.230 Å), and is 6.4 Å thick, with its lowest 50% of atoms held and N and Ti outermost. In rev-vdW-DF2 it had the lowest surface energy of 6 endings with the film's own formula, of 6 low-index faces that aren't polar, each in its smallest cell. In rev-vdW-DF2's tests of this slab with Cl, CO and an adatom, a finer k-mesh than the energies' moved an energy of adsorption by up to 0.03 eV (1.4%), a wider cell (where the site was the same) by 0.010 eV (0.5%), and more held layers by 0.12 eV (6.2%), where the percentages are of those energies' mean size. Its low work function can bring the program's warning of density in the vacuum, but 7.5 Å more vacuum moved the energies of NH₃, NH₂ and Br by under 0.001 eV (0.1% of their binding). Vibrations are taken on a rigid slab, so by the reduced mass the stretch of a bond to one of its N, other than H's, can be a quarter or more too low.", "method": "Plane-wave PAW DFT in our DFT code. rev-vdW-DF2 made the structures and vibrations, from starts that learned potentials proposed, and r²SCAN+rVV10, optB88-vdW and RPBE are single points on those structures. optB88-vdW is close kin to rev-vdW-DF2, so their agreement shows little, and RPBE has no dispersion, so it binds large fragments too weakly. A star marks what is adsorbed. Each fragment is alone in its cell on a clean face, where a film that grows is crowded and rough. Energies are electronic, with no zero-point energy unless they say so. The slab is Ti48N48, with its lowest 48 atoms held, in a cell of 1.07 nm² by 25 Å, with a dipole correction. Its k-mesh is 2×2 shifted for structures and 3×3 for energies, which are extrapolated from a Gaussian smearing of 0.2 eV. Each energy had a search for lower electronic states. rev-vdW-DF2's also tested for a magnet, and the other methods have spin only where it found one. Wavenumbers are with the slab held still, so by the reduced mass the stretch of a bond to one of its atoms is too low, by up to about half where that atom is much the lighter. Reactants and products are each at their lowest found, and apart, from runs that aren't among those timed here. Atoms count as bonded within 1.22 times the sum of their covalent radii plus 0.1 Å, and hollows of different stacking aren't told apart.", "search": "The learned potential PET-MAD began 18 scans and 40 guesses with the bonds half made, and refined the lowest, which it also tried at 24 other places. Another learned potential climbed from 32 copies of the lowest tops. DFT tried 2 of the lowest paths, and a lower one may exist. Moves between sites and conformers are taken to be faster than the step. One calculator jumped between all these structures, which is the likely cause of any warning on its trajectory's energy.", "known_errors": ["Against 15 barriers of small molecules on Ru, Rh, Ir and NiAl, derived from measurements (three are those of functionals that match molecular beams, one of them RPBE), the mean absolute error was 0.41 eV (46% of the mean size) in rev-vdW-DF2, 0.50 (55%) in r²SCAN+rVV10, 0.35 (39%) in optB88-vdW and 0.16 (18%) in RPBE. On average rev-vdW-DF2 put the 7 from the gas 0.56 eV (77%) too low, the 5 splittings on the surface 0.29 eV (31%) too low and the 3 recombinations 0.28 eV (22%) too high. In rev-vdW-DF2, 29 differences between them of over 0.2 eV (0.87 on average) were 58% off, and 86% had the right sign. So rev-vdW-DF2 missed our pass mark (0.2 eV and 25%, with differences under 50% off and 85% right in sign). RPBE met it. Trends between faces are barely tested. No measured case had a halogen, a precursor or a large ligand, or was on Mo or a silicide.", "In all 26 whole reactions that were checked against tabulated enthalpies (of metal halides, carbonyls and RuO₄), all four methods put the way from the gaseous precursor to the film too far uphill, by a mean 1.6 to 1.9 eV a molecule (47% to 57% of the mean size). Their spread doesn't show this error, and how it's shared among the steps is unknown.", "A random 162 steps were searched again on PET-MAD alone, about three times as hard and from another seed. In rev-vdW-DF2 its top was over 0.1 eV lower (about 14% of a typical barrier) in 24, and that much higher in 11. Only 10 of the lower ones were converged saddles that lead to the products, and those were at most 0.5 eV lower.", "As a test of the program alone, VASP made r²SCAN+rVV10 single points on the same structures for 1099 steps of smaller fragments without spin. Its barriers differed from our DFT code's by a mean 0.004 eV (0.6% of their mean size), and by at most 0.03."], "outcome": "The top is a saddle that was converged on DFT's forces, with a negative curvature along its mode. DFT relaxations from its two sides gave the structures before and after it. Those could stop at 0.05 eV/Å, so either may be a shelf and no true minimum.", "top_above_the_reactants_eV": {"rev-vdW-DF2": 1.17, "r²SCAN+rVV10": 1.17, "optB88-vdW": 1.13, "RPBE": 1.16, "range": "0.04 eV, 3% of their mean size (0.04 eV without RPBE)"}, "reaction_energy_eV": {"rev-vdW-DF2": 0.66, "r²SCAN+rVV10": 0.56, "optB88-vdW": 0.59, "RPBE": 0.4, "range": "0.26 eV, 47% of their mean size (0.10 eV without RPBE)", "signs": "agree"}, "rates": {"about": "By transition-state theory, at kT/h over the highest in free energy of the top and the two sides, with no tunnelling, diffusion or count of equivalent paths. Where two fragments meet, a constant is per site, and is to be multiplied by both coverages. The adsorbate's atoms vibrate harmonically on a rigid slab, with imaginary modes and those under 50 cm⁻¹ raised to that, which understates the entropy of what is loosely bound.", "°C": [200, 300, 400], "forward": {"rev-vdW-DF2_zero_point_change_to_the_top_eV": -0.07, "rev-vdW-DF2_prefactor_over_the_top_at_300_°C_per_s": "1.1e+13", "log10_rate_constant_per_s": {"rev-vdW-DF2": [1.2, 3.4, 4.8], "r²SCAN+rVV10": [1.3, 3.4, 4.9], "optB88-vdW": [1.7, 3.7, 5.1], "RPBE": [1.4, 3.5, 5.0], "range": [0.5, 0.3, 0.3], "range_without_RPBE": [0.5, 0.3, 0.3]}}, "backward": {"rev-vdW-DF2_zero_point_change_to_the_top_eV": 0.0, "rev-vdW-DF2_prefactor_over_the_top_at_300_°C_per_s": "6.0e+11", "log10_rate_constant_per_s": {"rev-vdW-DF2": [6.3, 7.3, 7.9], "r²SCAN+rVV10": [5.3, 6.4, 7.2], "optB88-vdW": [6.0, 7.0, 7.7], "RPBE": [3.7, 5.1, 6.1], "range": [2.6, 2.2, 1.8], "range_without_RPBE": [1.0, 0.9, 0.7]}}}, "in_rev-vdW-DF2": {"apart": {"Ti(CH3)2(Cp)*": "Ti to 1 N and 4 Ti; C to 1 Ti (×2); H to 1 Ti (×2)", "Ti(CH3)(Cp)*": "Ti to 1 N and 4 Ti; C to 1 Ti", "CH3*": "C to 1 Ti"}, "along_the_path": {"before": {"eV_against_the_top_on_the_structures_mesh": -1.19, "parting_Ti1–C2_Å": 2.19, "bonded": "Ti to 1 N and 4 Ti; C to 1 Ti (×2); H to 1 Ti (×2)"}, "top": {"eV_against_the_top_on_the_structures_mesh": 0.0, "parting_Ti1–C2_Å": 3.67, "bonded": "Ti to 1 N and 4 Ti; C to 2 Ti; C to 1 Ti"}, "after": {"eV_against_the_top_on_the_structures_mesh": -0.55, "parting_Ti1–C2_Å": 4.72, "bonded": "Ti to 1 N and 4 Ti; C to 1 Ti (×3)"}}, "at_the_top": {"bonds_to_the_slab_Å": {"Ti1–N(s)": [1.93], "Ti1–Ti(s)": [2.89, 2.94, 3.01, 3.03], "C2–Ti(s)": [2.41, 2.56], "C6–Ti(s)": [2.44]}, "own_bonds_Å": {"Ti1–C6": 2.16, "Ti1–C10": 2.35, "Ti1–C12": 2.42, "C10–C12": 1.42, "Ti1–C14": 2.42, "C12–C14": 1.42, "Ti1–C16": 2.35, "C14–C16": 1.42, "Ti1–C18": 2.32, "C10–C18": 1.43, "C16–C18": 1.44}, "bader_charge_e": -0.41, "bader_charges_e": {"Ti1": 1.35, "C2": -0.41, "C6": -0.58, "C10": -0.16, "C12": -0.12, "C14": -0.13, "C16": -0.16, "C18": -0.27}, "work_function_eV": {"clean": 3.17, "with_it": 3.45}, "d_band_centre_of_the_bonded_atoms_when_clean_eV": 0.79, "largest_move_of_a_slab_atom_Å": 0.26, "wavenumbers_cm-1": "183i 54 90 91 118 131 151 186 213 218 255 274 283 316 336 351 387 415 448 496 589 592 595 749 762 794 814 825 877 881 983 986 1034 1049 1084 1103 1132 1230 1329 1349 1352 1360 1369 1391 1406 1414 2779 2844 2933 2957 2960 3011 3037 3119 3131 3146 3150", "structure_Å": "Ti1 0.00 0.00 1.95; C2 -3.65 0.38 2.07; H3 -4.75 0.57 2.18; H4 -3.53 -0.62 2.51; H5 -3.12 1.13 2.67; C6 -0.33 2.08 2.41; H7 -0.51 3.09 2.00; H8 -1.10 1.94 3.19; H9 0.67 2.13 2.91; C10 -0.83 -1.80 3.21; H11 -1.80 -2.25 3.00; C12 -0.56 -0.80 4.17; H13 -1.30 -0.27 4.77; C14 0.84 -0.54 4.16; H15 1.35 0.22 4.75; C16 1.45 -1.38 3.19; H17 2.51 -1.45 2.98; C18 0.41 -2.18 2.61; H19 0.57 -3.10 2.02; Ti(s) -2.31 -0.44 0.04; Ti(s) 0.32 -2.21 -0.07; Ti(s) 2.09 0.35 -0.09; Ti(s) -0.49 2.05 -0.03; N(s) -0.10 -0.08 0.02; Ti(s) -4.60 1.13 -0.02"}}, "run_times": ["a search for a fragment's poses with the learned potential PET-MAD (115 atoms): 1,605 s on 16 vCPUs (Intel Xeon).", "a search for a step's saddles with the learned potential PET-MAD (115 atoms): 2,435 s on 16 vCPUs (Intel Xeon).", "rev-vdW-DF2 search for a saddle and its ends in our DFT code, with the learned potential PET-MAD choosing the steps (115 atoms): 1,714 s on 16 vCPUs (Intel Xeon).", "rev-vdW-DF2 relaxation of a slab in our DFT code (96 atoms): 72 s on 16 vCPUs (Intel Xeon).", "rev-vdW-DF2 single point on a slab in our DFT code, with a search for lower electronic states, 3 runs (96 to 115 atoms): 53 to 484 s each on 16 vCPUs (AMD EPYC, Intel Xeon).", "r²SCAN+rVV10 single point on a slab in our DFT code, with a search for lower electronic states, 2 runs (96 to 115 atoms): 141 to 333 s each on 16 vCPUs (AMD EPYC, Intel Xeon).", "optB88-vdW single point on a slab in our DFT code, with a search for lower electronic states, 2 runs (96 to 115 atoms): 53 to 123 s each on 16 vCPUs (AMD EPYC, Intel Xeon).", "RPBE single point on a slab in our DFT code, with a search for lower electronic states, 2 runs (96 to 115 atoms): 104 to 125 s each on 16 vCPUs (Intel Xeon).", "searches for saddles and their ends with a learned potential, and not DFT (115 atoms): 38 s on one shared H100.", "rev-vdW-DF2 force constants of an adsorbate by finite differences in our DFT code, 4 runs (115 atoms): 382 to 1,161 s each on 16 vCPUs (AMD EPYC, Intel Xeon)."]}